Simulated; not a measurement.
{"formula": "HoAgTe2", "space_group": "P-42_1m", "property": "relaxed structure and formation energy", "method": {"name": "r²SCAN+rVV10", "program": "our DFT code", "known_error": "On compounds with a large volume per atom in our tests, it missed measured formation enthalpies by 0.06 eV per atom and volumes by 1.7% on average. Its competing phases and elements may have used one too. Put on one zero, their energies agreed within 0.13 meV per atom in nine of ten, but about one magnetic run in fifty ended in another state."}, "notes": ["A learned potential took the relaxation's first steps, and DFT finished it. No distortion of lower symmetry was looked for, except any that an order of spins or orbitals brings, so the crystal may be unstable against one.", "The values with spin–orbit coupling rest on a further run, with no atom moved. All the others leave it out. In our tests on six compounds, our DFT code and VASP differed by 0.01 eV per atom on average in the coupling's effect on the formation energy.", "The hull is built from a list of measured and predicted phases of these elements, in the same method. Most of those were relaxed by a learned potential and then loosely by DFT, which in a few left the potential's cell as it was.", "Ho is calculated as trivalent, with its 4f electrons held in the core, so their moment and levels are left out. Its PAW file is pslibrary's, regenerated with an added f projector that was set by agreement with VASP.", "r²SCAN+rVV10 puts Cu's and Ag's filled d levels too high, so such a compound's gap is typically 0.6 to 1.1 eV too narrow, and can close.", "Its values with spin–orbit coupling are our DFT code's without it, plus the changes that VASP finds in r²SCAN, since our DFT code can't add it with our PAW files that hold 4f electrons in the core."], "structure": {"cell": {"a": 7.072, "c": 4.604}, "sites": [["Ag", "2a", 0, 0, 0], ["Ho", "2c", 0, 0.5, 0.1961], ["Te", "4e", 0.2028, 0.7028, 0.7096]], "relaxed_in": "r²SCAN+rVV10", "before_relaxation": {"source": "a calculated one from the Materials Project", "space_group": "P-42_1m", "cell": {"a": 7.129, "c": 4.642}, "sites": [["Ag", "2a", 0, 0, 0], ["Ho", "2c", 0, 0.5, 0.2027], ["Te", "4e", 0.2019, 0.7019, 0.7159]]}}, "values": {"formation_energy_eV_per_atom": -1.065, "energy_above_hull_meV_per_atom": 0, "band_gap_eV": 1.05, "gap_is_direct": false, "least_direct_gap_eV": 1.09, "density_g_per_cm3": 7.62, "volume_Å3_per_atom": 28.78, "magnetic_order_without_4f_moments": "none", "formation_energy_with_spin_orbit_eV_per_atom": -1.051, "band_gap_with_spin_orbit_eV": 0.98, "least_direct_gap_with_spin_orbit_eV": 1.02, "dimensions_of_bonding": 3, "is_polar": false, "nearest_neighbours_Å": {"Ag–Te": 2.87, "Ho–Te": 3.0}, "neighbours": {"Ag": "4 Te at 2.87 Å and 4 Ho at 3.65 Å [AgTe₄ tetrahedron, angles 102 to 125°]", "Ho": "6 Te (2 at 3.00, 2 at 3.02 and 2 at 3.11 Å) and 4 Ag at 3.65 Å [HoTe₆ octahedron, angles 81 to 97°]", "Te": "2 Ag at 2.87 Å and 3 Ho (1 at 3.00, 1 at 3.02 and 1 at 3.11 Å)"}, "lowest_mixture_of_other_formulas": [{"formula": "Ho2Te3", "space_group": "Fddd", "share_of_atoms": 0.625, "formation_energy_eV_per_atom": -1.654, "structure_is_from": "the Materials Project"}, {"formula": "Ag2Te", "space_group": "P2_1/c", "share_of_atoms": 0.375, "formation_energy_eV_per_atom": -0.081, "structure_is_from": "the Materials Project"}], "energy_above_that_mixture_meV_per_atom": -1}, "measured": ["Measured on AgHoTe2 (tetragonal, AgGdTe2 type): density 7.6 g/cm³ (X-ray).", "Measured on AgHoTe2 (trigonal, CuScS2 type, P3m1): density 7.8 g/cm³ (X-ray)."], "notes_on_the_results": {"notes": ["The formation energy is relative to fcc Ag, hcp Ho (with weak ferromagnetic 5d moments in r²SCAN+rVV10; another order or stacking of that metal may lie slightly lower) and trigonal Te.", "Learned potentials relaxed some other structures of this formula and put them higher, and DFT didn't calculate them, so one may still be lower. The nearest are in space groups P2_12_12_1 and P3m1, and are estimated to lie about 5 and 25 meV per atom higher.", "The relaxed crystal is itself among the listed phases, one from the Materials Project, and the Materials Project or the COD lists a sample in its space group.", "Formation energies here have false steps from one lanthanide to the next. The energy above the hull mostly cancels these steps. These calculations overstate the lanthanides' contraction. In our r²SCAN tests against measured cells, insulators' volumes were typically 2% too large with Pr or Nd and 1 to 2% too small with Dy to Tm, against 0.5% too large with Y, La or Lu.", "No moments survive from a start with parallel spins.", "The band gap is indirect, from Γ to a point near k = (0, 0, 0.06). At their nearest, the two edges' k-points lie 0.08 Å⁻¹ apart. The least direct gap lies at a point near k = (0, 0, 0.03). Here k is in the reciprocal axes of the conventional cell.", "In VASP's r²SCAN, the gap with spin–orbit coupling is 1.01 eV, against 1.08 eV without it."]}, "run_times": {"relaxation_and_ground_state": ["Our DFT code, r²SCAN+rVV10 single point, 2 runs (8 atoms): 15 s (160 k-points) and 16 s (48 k-points, spin-polarised) on 4 vCPUs (AMD EPYC).", "Our DFT code, r²SCAN+rVV10 relaxation (8 atoms, 48 k-points, 6 steps): 18 s on 4 vCPUs (AMD EPYC).", "Our DFT code, r²SCAN+rVV10 single point with band energies, 5 runs (8 atoms, 48 k-points): from 9 s (bands at 3 k-points) to 21 s (bands at 46 k-points) on 4 vCPUs (AMD EPYC), summing to 64 s."]}}